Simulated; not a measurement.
{"step": "H2O2* → 2 OH*", "covered_by": "PhEt*, 3 in the cell, or 1.7 a nm²", "abbreviations": {"PhEt": "ethylbenzene, C8H10"}, "face": "Mo(110)", "about": "Part of a network of reactions for the thermal atomic layer deposition of Mo on itself. The slab was cut from the crystal at rev-vdW-DF2's lattice (a = 3.149 Å), and is 6.7 Å thick, with its lowest 50% of atoms held. In rev-vdW-DF2's tests of this slab with Cl, CO and an adatom, a finer k-mesh than the energies' moved an energy of adsorption by up to 0.03 eV (1.5%), a wider cell (where the site was the same) by 0.02 eV (0.8%), and more held layers by 0.02 eV (0.9%), where the percentages are of those energies' mean size. ", "method": "Plane-wave PAW DFT in our DFT code. rev-vdW-DF2 made the structures and vibrations, from starts that learned potentials proposed, and r²SCAN+rVV10, optB88-vdW and RPBE are single points on those structures. optB88-vdW is close kin to rev-vdW-DF2, so their agreement shows little. RPBE has no dispersion, so it binds large fragments too weakly, to the slab and to each other. A star marks what is adsorbed. Energies are electronic, with no zero-point energy unless they say so. PET-MAD ran with D3 dispersion. The slab is Mo100, with its lowest 50 atoms held, in a cell of 1.75 nm² by 25 Å, with a dipole correction. Its k-mesh is 2×2 shifted for structures and 3×3 for energies, which are extrapolated from a Gaussian smearing of 0.2 eV. Each energy had a search for lower electronic states. rev-vdW-DF2's also tested for a magnet, and the other methods have spin only where it found one. In a bond or a structure the slab's atoms are marked (s) and the layer's (l), and z is from the slab's highest atom under the layer alone. Atoms count as bonded within 1.22 times the sum of their covalent radii plus 0.1 Å, and hollows of different stacking aren't told apart. Wavenumbers are with the slab held still, so by the reduced mass the stretch of a bond to one of its atoms is too low, by up to about half where that atom is much the lighter. The layer is held still too, so the stretch of a heavy atom's bond to one of its light atoms can be several times too low. The layer's copies are spectators, and whatever the equation names is added to them. Every structure has that same count, which stay whole on the slab but are arranged anew, and its energy is taken against the layer alone, as its own search arranged it, which needn't be the lowest way. What is added can squeeze the spectators into the rest of a small cell, which can cost more than on a wide face at this coverage. Only a metal atom that is added, bare or in a complex, may bond to spectators, and not if one of its ligands is their like. Any other bond to one counts as another species, and so as another step. Whether such a layer would form, or last at a process's temperature, isn't tested here. Each reactant and product is at its lowest found, in a cell of its own with the whole layer.", "the_layer_alone_in_rev-vdW-DF2": {"copies_by_their_bonds": {"C to 1 Mo (×3); C to 2 Mo (×2); C to 3 Mo": 3}}, "search": "The learned potential PET-MAD began 18 scans and 40 guesses with the bonds half made, tried tops in 112 further arrangements of the spectators, and refined the lowest. DFT tried 4 of its lowest paths, and a lower one may exist. Moves between sites, of the spectators too, are taken to be faster than the step.", "known_errors": ["Against 15 barriers of small molecules on Ru, Rh, Ir and NiAl, derived from measurements (three are those of functionals that match molecular beams, one of them RPBE), the mean absolute error was 0.41 eV (46% of the mean size) in rev-vdW-DF2, 0.50 (55%) in r²SCAN+rVV10, 0.35 (39%) in optB88-vdW and 0.16 (18%) in RPBE. On average rev-vdW-DF2 put the 7 from the gas 0.56 eV (77%) too low, the 5 splittings on the surface 0.29 eV (31%) too low and the 3 recombinations 0.28 eV (22%) too high. In rev-vdW-DF2, 29 differences between them of over 0.2 eV (0.87 on average) were 58% off, and 86% had the right sign. So rev-vdW-DF2 missed our pass mark (0.2 eV and 25%, with differences under 50% off and 85% right in sign). RPBE met it. Trends between faces are barely tested. No measured case had a halogen, a precursor or a large ligand, or was on Mo or a silicide.", "That check is of clean faces. Among spectators only two values were checked, water's binding among O on Ru and CO's barrier to burning among O on Rh (with 0.44 of a layer, against the measured 0.5), and the mean absolute error was 0.18 eV (20% of the mean size) in rev-vdW-DF2, 0.33 (37%) in r²SCAN+rVV10, 0.18 (21%) in optB88-vdW and 0.27 (30%) in RPBE. These are too few for a pass.", "A lower arrangement may exist. A fragment that is no step's reactant has seldom had such a start.", "Of 161 random states and tops on covered faces, a search twice as long from another seed found one lower by over 0.1 eV for 29 (18%), by 1.12 eV at most, and only a higher one for 25. It found one for 1 of the 2 that had none.", "In 14 random cases with no spin in the narrower cells, VASP's r²SCAN+rVV10 gave the saddles' heights over their two ends within 0.008 eV of this program's on average (1.0% of their mean size), and 0.04 eV at worst."], "outcome": "On the lowest proposed path DFT found no saddle, and its start relaxed straight to the products. The top is no stationary point: DFT relaxed it with its reacting coordinates held where PET-MAD's path was highest, and with springs on any other bond within the adsorbate that was about to part.", "rates": {"about": "By transition-state theory, at kT/h over the highest in free energy of the top and the two sides, with no tunnelling, diffusion or count of equivalent paths. Where two fragments meet, a constant is per site, and is to be multiplied by both coverages. The adsorbate's atoms vibrate harmonically on a rigid slab, with imaginary modes and those under 50 cm⁻¹ raised to that, which understates the entropy of what is loosely bound. They leave out the layer's own vibrations and the entropy of its arrangements. The reactants apart have no energy here, so no rise to them is counted.", "°C": [200, 300, 400]}, "in_rev-vdW-DF2": {"apart": {"OH*": "O to 3 Mo"}, "along_the_path": {"top": {"eV_against_the_top_on_the_structures_mesh": 0.0, "parting_O1–O3_Å": 1.51, "bonded": "O to 1 Mo"}, "after": {"eV_against_the_top_on_the_structures_mesh": -4.65, "parting_O1–O3_Å": 2.52, "bonded": "O to 2 Mo (×2)"}}, "at_the_top": {"bonds_to_the_slab_Å": {"O1–Mo(s)": [2.24]}, "own_bonds_Å": {"O1–H2": 1.0, "O1–O3": 1.51, "O3–H4": 1.0}, "bader_charge_e": -0.24, "bader_charges_e": {"O1": -0.69, "H2": 0.54, "O3": -0.6, "H4": 0.49}, "work_function_eV": {"the_layer_alone": 3.58, "with_it": 3.72}, "wavenumbers_cm-1": "201i 52 95 156 170 382 428 585 1106 1300 3184 3210", "to_the_nearest_spectators_Å": ["H2–H(l) 1.83", "H4–H(l) 2.09", "O1–H(l) 2.46"], "structure_Å": "O1 0.00 0.00 2.11; H2 -0.62 -0.77 1.95; O3 1.11 -0.62 2.93; H4 1.69 -0.88 2.17; Mo(s) 0.36 0.17 -0.09; H(l) -1.88 -1.78 2.81; H(l) 3.49 0.19 2.15; H(l) 0.14 2.40 2.62"}}, "notes": ["H2O2* has no energy on this layer, as no state was found in which both stay whole, with no bond between them that would count as another species.", "On the clean face's lowest proposed path DFT found no saddle, as it only falls towards the products, so there is no top to compare.", "Some of the clean face's values are from a cell of another width."], "run_times": ["a search for a fragment's layers with the learned potential PET-MAD (226 atoms): 3,383 s on 16 vCPUs (AMD EPYC).", "anneals by molecular dynamics, and relaxations with a learned potential, and not DFT (154 atoms): 136 s on one shared H100.", "relaxations with a learned potential, and not DFT (154 atoms): 2 s on one shared H100.", "rev-vdW-DF2 relaxation of a slab in our DFT code, 5 runs (154 atoms): 256 to 524 s each on 16 vCPUs (AMD EPYC, Intel Xeon).", "a run of our DFT code that needed more memory, 2 runs (154 to 158 atoms): 186 to 432 s each on 16 vCPUs (AMD EPYC, Intel Xeon).", "rev-vdW-DF2 single point on a slab in our DFT code, with a search for lower electronic states, 2 runs (154 to 158 atoms): 259 to 402 s each on 32 vCPUs (AMD EPYC, Intel Xeon).", "a search for a fragment's poses with the learned potential PET-MAD (104 atoms): 360 s on 16 vCPUs (AMD EPYC).", "a search for a step's saddles with the learned potential PET-MAD, 2 runs (104 to 158 atoms): 1,289 to 5,222 s each on 16 vCPUs (AMD EPYC).", "a search for a fragment's poses among spectators with the learned potential PET-MAD (158 atoms): 1,042 s on 16 vCPUs (AMD EPYC).", "rev-vdW-DF2 search for a saddle and its ends in our DFT code, with the learned potential PET-MAD choosing the steps (158 atoms): 2,666 s on 16 vCPUs (AMD EPYC).", "rev-vdW-DF2 single point on a slab in our DFT code, with a search for lower electronic states, 2 runs (154 atoms): 61 to 548 s each on 16 vCPUs (AMD EPYC).", "r²SCAN+rVV10 single point on a slab in our DFT code, with a search for lower electronic states, 2 runs (154 to 158 atoms): 332 to 522 s each on 16 vCPUs (AMD EPYC, Intel Xeon).", "optB88-vdW single point on a slab in our DFT code, with a search for lower electronic states, 2 runs (154 to 158 atoms): 117 to 121 s each on 16 vCPUs (AMD EPYC).", "RPBE single point on a slab in our DFT code, with a search for lower electronic states, 2 runs (154 to 158 atoms): 88 to 258 s each on 16 vCPUs (AMD EPYC, Intel Xeon).", "rev-vdW-DF2 force constants of an adsorbate by finite differences in our DFT code (158 atoms): 2,214 s on 16 vCPUs (Intel Xeon)."]}